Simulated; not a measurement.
{"formula": "Ca4MnF10", "space_group": "R-3m", "property": "surface energy and band edges", "of": {"face": "(0 1 -1 5)", "termination": "5 F, with Ca4Mn at 0.78 Å beneath it as cut"}, "method": {"name": "r²SCAN+U (U = 1.7 eV on Mn) on a slab, with HSE06 for the band edges that are marked so", "program": "dft", "known_error": "Magnets with a gap are untested, and on ten faces of other crystals ionisation energies were on average 0.8 eV too low in r²SCAN and 0.4 eV off in HSE06, and up to 1.7 and 1.1 too low. No slab in those tests had a U."}, "notes": ["The slab was started in the crystal's magnetic order, and no other was tried at the face.", "The band edges are the crystal's own, and leave out the face's states in the gap.", "The moments are sizes, for each element's outermost atoms, however deep those lie. Each is within a sphere whose radius is about 0.4 of its atom's shortest bond, so a change in that bond at the face changes the value by that alone.", "The cut breaks 12.7 Ca–F (2.34 to 2.35 Å) and 3.2 Mn–F (2.31 Å) bonds per nm², for the two new faces together.", "With a U, the d or f electrons at a face may have several states, and no other was sought.", "The slab is bare and stoichiometric. A learned potential (PET-OMat) chose its cut and starting positions, from which r²SCAN+U relaxed it, with its middle held. A reconstruction may have been missed.", "The remaining notes are on the crystal's structure and ground state.", "In our tests on five chlorides and bromides, the gap in r²SCAN with a U was up to 1.5 eV too narrow. We have tested no fluoride, whose gap may be several eV too narrow.", "r²SCAN+U can choose the wrong magnetic order, or give one to a crystal that really has none."], "structure": {"cell": {"a": 3.817, "c": 46.475}, "sites": [["Ca", "6c", 0, 0, 0.2007], ["Ca", "6c", 0, 0, 0.3978], ["Mn", "3a", 0, 0, 0], ["F", "6c", 0, 0, 0.0472], ["F", "6c", 0, 0, 0.1498], ["F", "6c", 0, 0, 0.2517], ["F", "6c", 0, 0, 0.3479], ["F", "6c", 0, 0, 0.4488]], "relaxed_in": "r²SCAN+U (U = 1.7 eV on Mn)", "starting_structure": "a calculated one from the Alexandria database", "slab": {"atoms": 90, "thickness_A": 18.7, "surface_cell": {"a": 3.82, "b": 16.55, "gamma": 96.6}}}, "values": {"surface_energy_J_per_m2": 0.47, "ionisation_energy_eV": 6.55, "electron_affinity_eV": 1.26, "ionisation_energy_hse06_eV": 7.29, "electron_affinity_hse06_eV": 0.85, "gap_at_face_eV": 5.16, "filled_surface_states_above_valence_top_eV": 0.13, "tensile_surface_stress_averaged_over_directions_N_per_m": 1.8, "outer_atoms_move_out_from_slab_middle_A": {"F": {"least": -0.12, "greatest": 0.04}}, "moment_within_spheres_of_topmost_atoms_μB": {"Mn": 4.32}, "their_moment_within_spheres_in_the_crystal_μB": {"Mn": 4.36}}, "ground_state": {"method": "r²SCAN+U", "program": "dft", "energy_above_hull_meV_per_atom": 11, "magnetic_order": "antiferromagnetic"}, "run_times": {"this_property": ["The learned potential PET-OMat, first guess at the structure, which DFT may not use (30 atoms): 9 s on 4 vCPUs (Intel Xeon).", "The learned potential PET-OMat, screening and relaxations of candidate slabs, 4 runs: from 63 s (at most 96 atoms, 1 face) to 9.1 min (at most 200 atoms, 7 faces) on 16 vCPUs, summing to 15 min.", "r²SCAN+U relaxation in a fixed cell, 6 runs (spin-polarised, cell with vacuum): from 15 s (30 atoms, 15 k-points, 3 steps) to 6.0 min (90 atoms, 10 k-points, 6 steps) on 16 vCPUs, summing to 14 min.", "r²SCAN+U single point, 11 runs (spin-polarised): from 29 s (30 atoms, 24 k-points, cell with vacuum) to 6.0 min (90 atoms, 12 k-points, cell with vacuum) on 16 vCPUs (Intel Xeon), summing to 20 min.", "r²SCAN+U single point (30 atoms, 8 k-points, spin-polarised, cell with vacuum): 42 s on 4 vCPUs (Intel Xeon).", "r²SCAN+U single point with band energies, 4 runs (spin-polarised): from 20 s (30 atoms, 36 k-points, bands at 1 k-point) to 14 min (90 atoms, 12 k-points, bands at 24 k-points, cell with vacuum) on 16 vCPUs, summing to 22 min.", "r²SCAN+U single point with band energies (30 atoms, 15 k-points, bands at 1 k-point, spin-polarised): 31 s on 4 vCPUs (Intel Xeon).", "HSE06 single point with band energies (30 atoms, 15 k-points, bands at 2 k-points, spin-polarised): 32 s on 16 vCPUs (AMD EPYC).", "HSE06 single point, 3 runs (spin-polarised, cell with vacuum): from 98 s (30 atoms, 8 k-points) to 5.0 min (60 atoms, 4 k-points) on 16 vCPUs (Intel Xeon), summing to 11 min.", "Together these used 22 vCPU-hours.", "These runs were for 3 cuts of its faces together."]}}